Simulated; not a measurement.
{"formula": "Na2AuNpO6", "space_group": "C2/m", "property": "spin–orbit splittings at the band edges", "method": {"name": "r²SCAN with spin–orbit coupling", "program": "dft", "known_error": "In our tests on 11 semiconductors with no atom heavier than tellurium, r²SCAN's split-off energies were typically 5% under the measured ones (in Carrier and Wei, arXiv:cond-mat/0403409), while its gaps are usually too narrow, and its spin splittings have had only one test against measurement (Sakano et al., arXiv:1205.3005)."}, "notes": ["The bands, and so the gap, were made self-consistent with spin–orbit coupling, with no atom moved.", "The crystal has an inversion, which with time reversal keeps every level twofold, so no band's spins are split.", "Coordinates of k are in the reciprocal axes of the conventional cell.", "The remaining notes are on the crystal's structure and ground state.", "Where empty 5f levels set the gap, that in r²SCAN can be far narrower than a hybrid functional's, and we haven't tested it against measurement."], "structure": {"cell": {"a": 11.115, "b": 5.623, "c": 5.058, "beta": 116.31}, "sites": [["Na", "4i", 0.2448, 0, 0.6817], ["Au", "2a", 0, 0, 0], ["Np", "2d", 0, 0.5, 0.5], ["O", "4i", 0.3342, 0, 0.1845], ["O", "8j", 0.0798, 0.2399, 0.3169]], "relaxed_in": "r²SCAN", "starting_structure": "a calculated one from the Alexandria database"}, "values": {"r²SCAN_gap_without_the_coupling_eV": 0.79, "r²SCAN_gap_with_the_coupling_eV": 0.69, "valence_top_at": "zone-boundary point k = (0, 0, 0.5)", "conduction_bottom_at": "zone-boundary point k = (1, 0, −0.5)", "valence_spin_splitting_meV": 0, "valence_spin_splitting_coefficient_α_eV_Å": 0, "conduction_spin_splitting_meV": 0, "conduction_spin_splitting_coefficient_α_eV_Å": 0}, "ground_state": {"method": "r²SCAN", "program": "dft", "energy_above_hull_meV_per_atom": 31, "magnetic_order": "none"}, "notes_on_the_results": {"notes": ["Without the coupling, neither edge is a threefold level that lies clear of the other bands, so no split-off energy is given."]}, "run_times": {"this_property": ["r²SCAN+SOC single point with band energies (10 atoms, 120 k-points, with a search for the band edges over many further k-points): 1.9 min on 16 vCPUs (Intel Xeon)."]}}